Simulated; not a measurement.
{"formula": "BiIrS", "space_group": "Pca2_1", "property": "effective masses", "method": {"name": "r²SCAN without spin–orbit coupling or phonons, as the bare bands' conductivity masses, averaged over each edge's carriers at 300 K", "program": "The DFT code and BoltzTraP2 26.3.1", "known_error": "In our tests against HSE06 with spin–orbit coupling, r²SCAN's mean masses were 8% off for the electrons of 12 semiconductors and 13% off for the holes of nine, which were mostly too light."}, "notes": ["A carrier's mass is the harmonic mean over directions.", "The distance to the next band is the least at one k-point, among the states within 0.1 eV of the edge.", "Spin–orbit coupling on its heavy atoms can change the masses markedly.", "Coordinates of k are in the reciprocal axes of the conventional cell."], "caution": "The crystal's structure or ground state is in some doubt; see the notes after the results.", "structure": {"cell": {"a": 6.198, "b": 6.178, "c": 6.202}, "sites": [["Bi", "4a", 0.1243, 0.1339, 0], ["Ir", "4a", 0.0189, 0.7222, 0.1188], ["S", "4a", 0.1194, 0.6218, 0.7451]], "relaxed_in": "r²SCAN", "starting_structure": "a calculated one from the Alexandria database"}, "values": {"electron_mass_mₑ": 0.88, "electron_masses_by_direction_mₑ": {"along b": 0.71, "along c": 0.92, "along a": 1.1}, "electron_density_of_states_mass_mₑ": 1.0, "effective_density_of_conduction_states_at_300_K_per_cm3": 2.6e+19, "conduction_bottom_at": "Γ", "distance_to_the_next_conduction_band_eV": 0.0, "hole_mass_mₑ": 0.6, "hole_masses_by_direction_mₑ": {"along b": 0.48, "along a": 0.56, "along c": 0.86}, "hole_density_of_states_mass_mₑ": 1.6, "effective_density_of_valence_states_at_300_K_per_cm3": 5.1e+19, "valence_top_at": "near k = (0.36, 0.34, 0)", "distance_to_the_next_valence_band_eV": 0.0}, "ground_state": {"method": "r²SCAN", "program": "dft", "energy_above_hull_meV_per_atom": 18, "magnetic_order": "none"}, "notes_on_the_results": {"notes": ["The remaining notes are on the crystal's structure and ground state.", "The crystal lies 18 meV per atom above another structure of this formula, one from the Materials Project in space group P2_13.", "Spin–orbit coupling narrows the gap in r²SCAN little, if at all. In our tests on such compounds of Pb, Bi or Po, that gap was typically 20 to 30% narrower than HSE06's, which may itself be too wide."]}, "run_times": {"this_property": ["r²SCAN single point with band energies, 2 runs (12 atoms, 96 k-points): 14 s (bands at 1 k-point) and 28 s (bands at 54 k-points) on 4 vCPUs (AMD EPYC).", "r²SCAN single point with band energies, 5 runs (12 atoms, 96 k-points): from 20 s (bands at 246 k-points) to 27 s (bands at 320 k-points) on 16 vCPUs (AMD EPYC), summing to 1.9 min.", "BoltzTraP2, band interpolation and Boltzmann transport (12 atoms, 8 bands, 789 irreducible k-points): 34 s on 4 vCPUs (AMD EPYC).", "Together these used 36 vCPU-minutes."]}}